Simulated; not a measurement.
{"formula": "Sc4Sb3As", "space_group": "Cmmm", "property": "Mössbauer parameters", "of": {"nucleus": "121Sb"}, "method": {"name": "r²SCAN", "program": "dft", "known_error": "In our tests its isomer shifts missed 16 measured ones by 0.5 mm/s on average, and its quadrupole couplings missed 83 measured ones of various elements, three of them Sb's, by 10% in the median."}, "notes": ["The parameters are for atoms at rest. Velocities are for the γ ray of 37.13 keV. The coupling is eQVzz, for the ground level's tabulated quadrupole moment Q of −543 mb (Stone, IAEA, INDC(NDS)-0833, 2021). A site's number counts its element's sites in the structure's order.", "The isomer shift is against InSb, from the density at the nucleus by a straight line that is fitted to the measured shifts of 16 sites. In our tests that line put InSb itself at +0.47 mm/s, and not at zero. How well it ranks similar crystals hasn't been tested.", "Spin–orbit coupling is left out, which can move the gradients at and beside Sb. In our tests it moved some heavy elements' by next to nothing, and Bi's in Bi₂Se₃ by over half."], "structure": {"cell": {"a": 8.206, "b": 11.57, "c": 4.077}, "sites": [["Sc", "4g", 0.2362, 0, 0], ["Sc", "4j", 0, 0.2426, 0.5], ["Sb", "2c", 0.5, 0, 0.5], ["Sb", "4e", 0.25, 0.25, 0], ["As", "2d", 0, 0, 0.5]], "relaxed_in": "r²SCAN", "starting_structure": "a calculated one from the Alexandria database"}, "values": {"sites": {"Sb1": {"isomer_shift_mm_per_s": 1.17, "quadrupole_coupling_mm_per_s": 0.55, "Vzz_1e21_V_per_m2": -1.26, "asymmetry": 0.26, "Vzz_axis": "along a"}, "Sb2": {"isomer_shift_mm_per_s": 1.3, "quadrupole_coupling_mm_per_s": 0.31, "Vzz_1e21_V_per_m2": -0.71, "asymmetry": 0.53, "Vzz_axis": "at 23° to its shortest bond (to Sc)"}}, "mean_isomer_shift_mm_per_s": 1.25}, "ground_state": {"method": "r²SCAN", "program": "dft", "energy_above_hull_meV_per_atom": 25, "magnetic_order": "none"}, "notes_on_the_results": {"notes": ["By Löwdin's projections, Sb1's valence shell holds 1.63 s and 4.07 p electrons, of which the p orbital along the axis of Vzz holds 1.37 electrons, and the two across it 1.35 each on average; Sb2's valence shell holds 1.59 s and 4.07 p electrons, of which the p orbital along the axis of Vzz holds 1.37 electrons, and the two across it 1.35 each on average. These counts move charge from anions to cations, so they compare only between sites with like neighbours, and to about 0.03 electron. In our tests an imbalance of under 0.2 electron followed the gradient poorly. In a few test crystals an s electron was worth about −19 mm/s of shift, and a p electron +1."]}, "run_times": {"this_property": ["r²SCAN single point with electric field gradients, 2 runs (8 atoms): 13 s (960 k-points) and 26 s (2,000 k-points) on 16 vCPUs (AMD EPYC).", "r²SCAN single point (8 atoms, 432 k-points): 33 s on 4 vCPUs (AMD EPYC).", "Together these used 13 vCPU-minutes."]}}